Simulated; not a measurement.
{"formula": "MnPtSn", "space_group": "F-43m", "property": "relaxed structure and ground state", "method": {"name": "r²SCANh", "program": "dft", "in_general": "The crystal is relaxed with density functional theory in a plane-wave PAW code, using r²SCANh, a hybrid of r²SCAN with a tenth of exact exchange, with spin. DFT starts from a learned potential's guess (PET-MAD or PET-OMat) where that lies near the starting structure, and from the starting structure too where the guess goes far. A few collinear magnetic orders are tried wherever a moment survives, and the relaxation keeps the starting symmetry unless such an order lowers it. All this is at 0 K, for perfectly ordered crystals, without zero-point energy, spin–orbit coupling, a Hubbard U or long-range dispersion forces. Here r²SCAN relaxes each crystal first and searches its magnetic orders. r²SCANh then relaxes it again on a coarser k-mesh, and its energy is corrected to the usual mesh by the change that r²SCAN shows between the two. That leaves an error of about 2 meV per atom in an insulator, and up to 20 in a metal. Where both functionals give a crystal no moments and a gap of over 0.15 eV, and r²SCAN shows that the coarser mesh displaces its structure, that is corrected in the same way.", "caveats": ["In a magnetic alloy or element, r²SCANh has several states of the d orbitals, and one of lower symmetry may lie below this one. In our tests in HSE06 one did in four of eight such metals, by 0.04 to 0.21 eV per atom. Opposed spins can themselves lower the symmetry and reach such a state, so the difference between the two orders may be off by as much."]}, "notes": ["In a magnetic alloy or element, r²SCANh has several states of the d orbitals, and one of lower symmetry may lie below this one. In our tests in HSE06 one did in four of eight such metals, by 0.04 to 0.21 eV per atom. Opposed spins can themselves lower the symmetry and reach such a state, so the difference between the two orders may be off by as much.", "r²SCANh began from r²SCAN's result, and ran on a coarser k-mesh. Its energy is corrected to the usual mesh by the change that r²SCAN shows between the two, which in a metal leaves it uncertain by 5 to 20 meV per atom."], "values": {"volume_Å3_per_atom": 20.14, "density_g_per_cm3": 10.13, "formation_energy_eV_per_atom": -0.622, "band_gap_eV": 0.0, "magnetic_order": "ferromagnetic", "net_spin_moment_μB_per_formula_unit": 4.29, "largest_atomic_spin_moment_μB": 4.3}, "structure": {"cell": {"a": 6.229}, "sites": [["Mn", "4a", 0, 0, 0], ["Pt", "4c", 0.25, 0.25, 0.25], ["Sn", "4b", 0.5, 0.5, 0.5]], "relaxed_in": "r²SCANh", "starting_structure": "a measured one from the Crystallography Open Database", "before_relaxation": {"space_group": "F-43m", "cell": {"a": 6.263}, "sites": [["Mn", "4a", 0, 0, 0], ["Pt", "4c", 0.25, 0.25, 0.25], ["Sn", "4b", 0.5, 0.5, 0.5]]}}, "measured": ["Measured at an unlisted temperature: a = 6.263 Å (Masumoto and Watanabe, Transactions of the Japan Institute of Metals, 1973; COD 1522488). The relaxed volume is 1.6% smaller."], "notes_on_the_results": {"notes": ["Relaxed MnPtSn: space group F-43m, 3 atoms in the primitive cell, 20.14 Å³ per atom, 10.13 g/cm³", "Neighbours: Mn has 4 Pt at 2.70 Å and 6 Sn at 3.11 Å. Pt has 4 Sn at 2.70 Å and 4 Mn at 2.70 Å. Sn has 4 Pt at 2.70 Å and 6 Mn at 3.11 Å.", "Formation energy: −0.622 eV per atom, from antiferromagnetic δ-Mn (space group Im-3m, not its usual form), fcc Pt (space group Fm-3m, ferromagnetic in the lowest state that our search found in r²SCANh, unlike the real metal) and grey Sn (space group Fd-3m).", "Magnetism: ferromagnetic, with a net moment of 4.29 μB per formula unit (μ₀M = 0.826 T). The moments within atomic spheres, whose radii are about 0.4 of each atom's shortest bond and so grow with it, are Mn 4.30, Pt 0.07, Sn −0.07 μB. r²SCAN searched the magnetic orders from five collinear starts, and its best with opposed spins was then relaxed in r²SCANh too. In r²SCANh that lies 11.8 meV per Mn above parallel spins, give or take 60 on these k-meshes, which is too little to rank them. In r²SCAN itself, the best order with opposed spins lies 8.2 meV per Mn above parallel spins.", "r²SCAN had relaxed the crystal to 19.92 Å³ per atom.", "Band gap (r²SCANh): none, so it is a metal."]}, "run_times": {"this_calculation": ["r²SCAN single point, 9 runs (spin-polarised): from 7 s (3 atoms, 6×6×6 k-mesh) to 42 s (12 atoms, 128 k-points) on 4 vCPUs (Intel Xeon), summing to 2.5 min.", "r²SCAN single point, 3 runs (spin-polarised): from 17 s (6 atoms, 2,048 k-points) to 37 s (12 atoms, 1,024 k-points) on 16 vCPUs (Intel Xeon), summing to 76 s.", "r²SCAN relaxation (3 atoms, 9×9×9 k-mesh, spin-polarised, 4 steps): 18 s on 4 vCPUs (Intel Xeon).", "r²SCAN relaxation, 4 runs (spin-polarised): from 6 s (3 atoms, 15×15×15 k-mesh, 4 steps) to 17 s (12 atoms, 196 k-points, 4 steps) on 16 vCPUs, summing to 47 s.", "r²SCANh single point, 2 runs (3 atoms, 8×8×8 k-mesh, spin-polarised): 46 to 68 s each on 16 vCPUs.", "r²SCANh single point, 2 runs (12 atoms, 128 k-points, spin-polarised): 3.3 to 3.8 min each on 32 vCPUs.", "r²SCANh relaxation (12 atoms, 128 k-points, spin-polarised, 4 steps): 13 min on 32 vCPUs (Intel Xeon).", "r²SCANh relaxation (3 atoms, 8×8×8 k-mesh, spin-polarised, 4 steps): 2.1 min on 16 vCPUs (AMD EPYC).", "Together these used 12 vCPU-hours."]}}